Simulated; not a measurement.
{"formula": "PdTiTe2", "space_group": "P2_1/c", "property": "Bader charges", "method": {"name": "r²SCAN+rVV10, with Bader's analysis of the density", "program": "our DFT code", "known_error": "In our tests on over 100 crystals, our DFT code's and VASP's mean charges of an element differed by 0.01 e in the median, and by about 0.3 e at most, in perchlorates, where our DFT code's match a calculation with all the electrons."}, "notes": ["Sites are numbered by element in the order of the structure's list, and are given only where an element's atoms differ by 0.05 e or more.", "A Bader charge is not an oxidation state: in a salt it's usually smaller, and in an alloy it also counts how the atoms share the space.", "Our own script averages the atoms' charges, and gives any maximum of the density on a bond between two like atoms of a non-metal or metalloid to those atoms.", "Electrons between the atoms, as in an electride, count as an atom's unless the density has a maximum there.", "The values leave out spin–orbit coupling."], "caution": "The crystal's structure or ground state is in some doubt; see the notes after the results.", "values": {"mean_charges_e": {"Pd": -0.58, "Ti": 1.49, "Te": -0.45}, "charges_of_unlike_sites_e": {"Te1": -0.54, "Te2": -0.37}, "mean_basin_volumes_Å3": {"Pd": 19.0, "Ti": 10.9, "Te": 34.8}}, "structure": {"cell": {"a": 8.205, "b": 6.527, "c": 8.272, "beta": 116.16}, "sites": [["Pd", "4e", 0.1135, 0.1562, 0.0633], ["Ti", "4e", 0.0322, 0.5316, 0.8146], ["Te", "4e", 0.2218, 0.7277, 0.1591], ["Te", "4e", 0.3182, 0.2343, 0.405]], "relaxed_in": "r²SCAN+rVV10", "starting_structure": "a calculated one from the Open Quantum Materials Database"}, "ground_state": {"method": "r²SCAN+rVV10", "program": "our DFT code", "energy_above_hull_meV_per_atom": 32, "magnetic_order": "none"}, "notes_on_the_results": {"notes": ["The remaining notes are on the crystal's structure and ground state.", "The ground state's bands, in r²SCAN+rVV10, touch or overlap only slightly, and that functional can close a real gap.", "Spin–orbit coupling takes the ground state's density of states at the Fermi level from 0.10 to 0.13 per eV per atom."]}, "run_times": {"this_property": ["Our DFT code, r²SCAN+rVV10 single point with Bader charges (16 atoms, 240 k-points): 36 s on 16 vCPUs (AMD EPYC)."]}}